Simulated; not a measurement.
{"formula": "V2MnNiIr2Al2", "space_group": "P-4m2", "property": "Bader charges", "method": {"name": "r²SCAN, with Bader's analysis of the density", "program": "our DFT code", "known_error": "In our tests on over 100 crystals, our DFT code's and VASP's mean charges of an element differed by 0.01 e in the median, and by about 0.3 e at most, in perchlorates, where our DFT code's match a calculation with all the electrons."}, "notes": ["A Bader charge is not an oxidation state: in a salt it's usually smaller, and in an alloy it also counts how the atoms share the space.", "Our own script averages the atoms' charges, and gives any maximum of the density on a bond between two like atoms of a non-metal or metalloid to those atoms.", "Electrons between the atoms, as in an electride, count as an atom's unless the density has a maximum there.", "The values leave out spin–orbit coupling.", "The remaining notes are on the crystal's structure and ground state.", "r²SCAN can give a metal moments that are too large, or that the real one lacks, and can choose the wrong order."], "values": {"mean_charges_e": {"V": 1.12, "Mn": 0.03, "Ni": -0.63, "Ir": -2.78, "Al": 1.96}, "mean_basin_volumes_Å3": {"V": 9.5, "Mn": 12.5, "Ni": 13.8, "Ir": 24.9, "Al": 5.5}}, "structure": {"cell": {"a": 4.115, "c": 6.258}, "sites": [["V", "2g", 0, 0.5, 0.2404], ["Mn", "1a", 0, 0, 0], ["Ni", "1c", 0.5, 0.5, 0.5], ["Ir", "1b", 0.5, 0.5, 0], ["Ir", "1d", 0, 0, 0.5], ["Al", "2g", 0, 0.5, 0.7384]], "relaxed_in": "r²SCAN", "starting_structure": "a calculated one from the Open Quantum Materials Database"}, "ground_state": {"method": "r²SCAN", "program": "our DFT code", "energy_above_hull_meV_per_atom": 91, "magnetic_order": "ferrimagnetic"}, "run_times": {"this_property": ["Our DFT code, r²SCAN single point with Bader charges (8 atoms, 810 k-points, spin-polarised): 3.1 min on 4 vCPUs (AMD EPYC)."]}}